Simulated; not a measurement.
{"formula": "Co3Al2Si3O12", "space_group": "Ia-3d", "property": "the elastic constants, and the bulk, shear and Young's moduli", "method": {"name": "small strains, starting from the crystal as relaxed in r²SCAN", "program": "VASP 6.6.1", "run_in": "r²SCAN", "as_run": ["VASP strained the relaxed crystal, in r²SCAN."], "in_general": "The cell is strained slightly along each independent direction, its atoms are relaxed, and the elastic constants are read from the stresses, in the ground state's own method and magnetic order. The moduli are Hill's means for a dense polycrystal at 0 K. They say how a perfect crystal gives at first, and nothing of when it yields or breaks. Our DFT code, VASP or ABINIT gives the forces and stresses, and our own scripts fit the constants to them. Outside our DFT code they also relax the atoms, and they correct VASP's stress for its cutoff."}, "notes": ["VASP strained the relaxed crystal, in r²SCAN."], "structure": {"cell": {"a": 11.442}, "sites": [["Co", "24c", 0.125, 0, 0.25], ["Al", "16a", 0, 0, 0], ["Si", "24d", 0.375, 0, 0.25], ["O", "96h", 0.0337, 0.0516, 0.6528]], "relaxed_in": "r²SCAN", "starting_structure": "a measured one from the Crystallography Open Database"}, "values": {"bulk_modulus_in_GPa": 184, "shear_modulus_in_GPa": 94, "Young's_modulus_in_GPa": 242}, "notes_on_the_results": {"notes": ["Elastic constants in GPa (atoms relaxed under strains of about 1%): C₁₁ = 315, C₁₂ = 119, C₄₄ = 92.1.", "A polycrystal, by Hill's mean: bulk modulus 184 GPa, shear modulus 94.3 GPa, Young's modulus 242 GPa, Poisson's ratio 0.28."]}, "run_times": {"this_calculation": ["The learned potential PET-OMat, finite-difference Hessian to precondition DFT's relaxation, 3 runs (80 atoms): 15 to 25 s each on 4 vCPUs (AMD EPYC), summing to 61 s.", "VASP, r²SCAN relaxation in a fixed cell for the elastic constants, 2 runs (80 atoms, 3×3×3 k-mesh, spin-polarised): 1.7 h (4 steps) and 2.3 h (5 steps) on 32 vCPUs.", "VASP, r²SCAN relaxation in a fixed cell for the elastic constants (80 atoms, 3×3×3 k-mesh, spin-polarised, 2 steps): 71 min on 16 vCPUs (Intel Xeon).", "Together these used 145 vCPU-hours."]}}